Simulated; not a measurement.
{"formula": "Ni2Ru2Ir", "space_group": "P2_1/m", "property": "plasma frequency and Fermi velocity", "method": {"name": "r²SCAN", "program": "The DFT code and BoltzTraP2 26.3.1", "known_error": "In our tests on 28 metals, its plasma frequencies missed the measured ones by 13% in the median and were mostly too high, most of all in the magnets Fe and FeSn, at 1.7 and 2.6 times the measured."}, "notes": ["BoltzTraP2 interpolated the bands from 3322 irreducible k-points. The sums over the Fermi surface are at 300 K, without spin–orbit coupling. The plasma frequency is Drude's, unscreened. All electrons are taken to have one mean free path λ, which isn't calculated. Correlations that make electrons heavier are left out."], "structure": {"cell": {"a": 4.53, "b": 4.218, "c": 6.907, "beta": 108.46}, "sites": [["Ni", "2e", 0.0644, 0.25, 0.2923], ["Ni", "2e", 0.8715, 0.25, 0.9062], ["Ru", "2e", 0.459, 0.25, 0.0998], ["Ru", "2e", 0.6731, 0.25, 0.5112], ["Ir", "2e", 0.2563, 0.25, 0.7025]], "relaxed_in": "r²SCAN", "starting_structure": "a calculated one from the Alexandria database"}, "values": {"plasma_frequency_eV": 3.48, "rms_fermi_velocity_1e5_m_per_s": 2.21, "resistivity_times_mean_free_path_1e-16_ohm_m2": 9.78, "lowest_plasma_frequency_eV": 2.93, "highest_plasma_frequency_eV": 3.77, "resistivity_times_mean_free_path_along_best_axis_1e-16_ohm_m2": 8.18, "resistivity_times_mean_free_path_along_worst_axis_1e-16_ohm_m2": 13.5}, "ground_state": {"method": "r²SCAN", "program": "dft", "energy_above_hull_meV_per_atom": 93, "magnetic_order": "none"}, "notes_on_the_results": {"notes": ["The plasma frequency is 3.77 eV along b, 3.67 at 22° from a and 2.93 at 2° from [101], with a root mean square of 3.48. On their own k-mesh, these sums have 1.18 states per eV and atom at the Fermi level.", "The resistivity times λ is 8.18 × 10⁻¹⁶ Ω m² along b, 9.04 at 19° from a and 13.5 at 19° from the normal to the ab plane, with a harmonic mean of 9.78."]}, "run_times": {"this_property": ["r²SCAN single point with band energies, 11 runs (10 atoms, 350 k-points): from 16 s (bands at 176 k-points) to 34 s (bands at 831 k-points) on 16 vCPUs (Intel Xeon), summing to 4.2 min.", "BoltzTraP2, band interpolation and Boltzmann transport, 3 runs (10 atoms, 11 bands): from 3 s (176 irreducible k-points) to 9 s (1,184 irreducible k-points) on 4 vCPUs (AMD EPYC), summing to 17 s.", "BoltzTraP2, band interpolation and Boltzmann transport (10 atoms, 11 bands, 3,322 irreducible k-points): 28 s on 32 vCPUs (AMD EPYC).", "Together these used 84 vCPU-minutes."]}}